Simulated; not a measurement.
{"formula": "C6H10N18O2", "space_group": "P-1", "property": "spin–orbit splittings at the band edges", "method": {"name": "r²SCAN with spin–orbit coupling", "program": "dft", "known_error": "In our tests on 11 semiconductors with no atom heavier than tellurium, r²SCAN's split-off energies were typically 5% under the measured ones (in Carrier and Wei, arXiv:cond-mat/0403409), while its gaps are usually too narrow, and its spin splittings have had only one test against measurement (Sakano et al., arXiv:1205.3005)."}, "notes": ["The bands, and so the gap, were made self-consistent with spin–orbit coupling, with no atom moved.", "The crystal has an inversion, which with time reversal keeps every level twofold, so no band's spins are split.", "Coordinates of k are in the reciprocal axes of the conventional cell.", "The remaining notes are on the crystal's structure and ground state.", "In a crystal of molecules, the gap in r²SCAN+rVV10 was typically 35 to 45% narrower than by G₀W₀ in our tests."], "structure": {"cell": {"a": 6.33, "b": 7.935, "c": 8.364, "alpha": 65.94, "beta": 66.36, "gamma": 74.83}, "sites": [["C", "2i", 0.0131, 0.0973, 0.4581], ["C", "2i", 0.0695, 0.6014, 0.6625], ["C", "2i", 0.4243, 0.9618, 0.9827], ["H", "2i", 0.0876, 0.3286, 0.8039], ["H", "2i", 0.263, 0.4485, 0.2995], ["H", "2i", 0.3464, 0.4247, 0.7199], ["H", "2i", 0.3924, 0.8526, 0.6213], ["H", "2i", 0.4786, 0.8187, 0.4189], ["O", "2i", 0.3648, 0.672, 0.2406], ["N", "2i", 0.1505, 0.3549, 0.3363], ["N", "2i", 0.1603, 0.7642, 0.5856], ["N", "2i", 0.1822, 0.4366, 0.7187], ["N", "2i", 0.2034, 0.1674, 0.4115], ["N", "2i", 0.2056, 0.7743, 0.0087], ["N", "2i", 0.2095, 0.9222, 0.8611], ["N", "2i", 0.3387, 0.7957, 0.0884], ["N", "2i", 0.3427, 0.0392, 0.8409], ["N", "2i", 0.3903, 0.7671, 0.5587]], "relaxed_in": "r²SCAN+rVV10", "starting_structure": "a measured one from the Crystallography Open Database"}, "values": {"r²SCAN_gap_without_the_coupling_eV": 3.06, "r²SCAN_gap_with_the_coupling_eV": 3.06, "valence_top_at": "near k = (0.33, −0.08, 0.37)", "conduction_bottom_at": "zone-boundary point k = (0.5, 0.5, 0.5)", "valence_spin_splitting_meV": 0, "valence_spin_splitting_coefficient_α_eV_Å": 0, "conduction_spin_splitting_meV": 0, "conduction_spin_splitting_coefficient_α_eV_Å": 0}, "ground_state": {"method": "r²SCAN+rVV10", "program": "dft", "energy_above_hull_meV_per_atom": 364, "magnetic_order": "none"}, "notes_on_the_results": {"notes": ["Without the coupling, neither edge is a threefold level that lies clear of the other bands, so no split-off energy is given."]}, "run_times": {"this_property": ["r²SCAN single point, 2 runs (36 atoms): 4 s (36 k-points) and 12 s (120 k-points) on 16 vCPUs (AMD EPYC).", "r²SCAN single point with band energies, 3 runs (36 atoms, 36 k-points): from 10 s (bands at 146 k-points) to 10 s (bands at 15 k-points) on 16 vCPUs (AMD EPYC), summing to 30 s.", "r²SCAN+SOC single point with band energies (36 atoms, 36 k-points, with a search for the band edges over many further k-points): 17 s on 16 vCPUs (AMD EPYC).", "Together these used 17 vCPU-minutes."]}}